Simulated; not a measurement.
{"step": "Al(CH3)3* + MoF6* → Al(CH3)3F* + MoF5*", "face": "Mo(321)", "about": "Part of a network of reactions for the thermal atomic layer deposition of Mo on itself. The slab was cut from the crystal at rev-vdW-DF2's lattice (a = 3.149 Å), and is 8.2 Å thick, with its lowest 45% of atoms held. It has narrow (110) terraces, between close-packed steps. In rev-vdW-DF2's tests of this slab with Cl, CO and an adatom, a finer k-mesh than the energies' moved an energy of adsorption by up to 0.02 eV (0.9%), a wider cell (where the site was the same) by 0.010 eV (0.5%), and more held layers by 0.007 eV (0.4%), where the percentages are of those energies' mean size.", "method": "Plane-wave PAW DFT in our DFT code. rev-vdW-DF2 made the structures and vibrations, from starts that learned potentials proposed, and r²SCAN+rVV10, optB88-vdW and RPBE are single points on those structures. optB88-vdW is close kin to rev-vdW-DF2, so their agreement shows little, and RPBE has no dispersion, so it binds large fragments too weakly. A star marks what is adsorbed. Each fragment is alone in its cell on a clean face, where a film that grows is crowded and rough. Energies are electronic, with no zero-point energy unless they say so. The slab is Mo99, with its lowest 45 atoms held, in a cell of 1.67 nm² by 25 Å, with a dipole correction. Its k-mesh is 2×2 shifted for structures and 2×2 shifted for energies, which are extrapolated from a Gaussian smearing of 0.2 eV. Each energy had a search for lower electronic states. rev-vdW-DF2's also tested for a magnet, and the other methods have spin only where it found one. Wavenumbers are with the slab held still, so by the reduced mass the stretch of a bond to one of its atoms is too low, by up to about half where that atom is much the lighter. Reactants and products are each at their lowest found, and apart, from runs that aren't among those timed here. For a metal complex that any cycle doses, a whole silane, H2, O2, O3 and N2O, that is only among the forms in which it lands from the gas. Atoms count as bonded within 1.22 times the sum of their covalent radii plus 0.1 Å, and hollows of different stacking aren't told apart.", "search": "The learned potential PET-MAD began 36 scans and 80 guesses with the bonds half made, and refined the lowest. Another learned potential climbed from 32 copies of the lowest tops. DFT tried 2 of the lowest paths, and a lower one may exist. Moves between sites and conformers are taken to be faster than the step. One calculator jumped between all these structures, which is the likely cause of any warning on its trajectory's energy.", "known_errors": ["Against 15 barriers of small molecules on Ru, Rh, Ir and NiAl, derived from measurements (three are those of functionals that match molecular beams, one of them RPBE), the mean absolute error was 0.41 eV (46% of the mean size) in rev-vdW-DF2, 0.50 (55%) in r²SCAN+rVV10, 0.35 (39%) in optB88-vdW and 0.16 (18%) in RPBE. On average rev-vdW-DF2 put the 7 from the gas 0.56 eV (77%) too low, the 5 splittings on the surface 0.29 eV (31%) too low and the 3 recombinations 0.28 eV (22%) too high. In rev-vdW-DF2, 29 differences between them of over 0.2 eV (0.87 on average) were 58% off, and 86% had the right sign. So rev-vdW-DF2 missed our pass mark (0.2 eV and 25%, with differences under 50% off and 85% right in sign). RPBE met it. Trends between faces are barely tested. No measured case had a halogen, a precursor or a large ligand, or was on Mo or a silicide.", "In all 26 whole reactions that were checked against tabulated enthalpies (of metal halides, carbonyls and RuO₄), all four methods put the way from the gaseous precursor to the film too far uphill, by a mean 1.6 to 1.9 eV a molecule (47% to 57% of the mean size). Their spread doesn't show this error, and how it's shared among the steps is unknown.", "A random 162 steps were searched again on PET-MAD alone, about three times as hard and from another seed. In rev-vdW-DF2 its top was over 0.1 eV lower (about 14% of a typical barrier) in 24, and that much higher in 11. Only 10 of the lower ones were converged saddles that lead to the products, and those were at most 0.5 eV lower.", "As a test of the program alone, VASP made r²SCAN+rVV10 single points on the same structures for 1099 steps of smaller fragments without spin. Its barriers differed from our DFT code's by a mean 0.004 eV (0.6% of their mean size), and by at most 0.03."], "outcome": "On the lowest proposed path DFT couldn't converge this step's saddle, so the barrier is only an estimate, which may be too high or too low. The top is no stationary point: DFT relaxed it with its reacting coordinates held where PET-MAD's path was highest, and with springs on any other bond within the adsorbate that was about to part. ", "in_rev-vdW-DF2": {"apart": {"Al(CH3)3*": "Al to 4 Mo; C to 1 Mo (×2)", "Al(CH3)3F*": "Al to 3 Mo; C to 2 Mo; H to 1 Mo; C to 1 Mo; F to 1 Mo", "MoF5*": "Mo to 6 Mo; F to 1 Mo (×4)"}, "at_the_top": {"bonds_to_the_slab_Å": {"Al1–Mo(s)": [2.59, 2.8, 2.85, 2.92, 3.01], "C2–Mo(s)": [2.23], "C10–Mo(s)": [2.27, 2.56], "H12–Mo(s)": [2.08], "Mo14–Mo(s)": [2.51, 2.9, 3.38], "F15–Mo(s)": [2.14, 2.31], "F17–Mo(s)": [2.16, 2.22, 2.54], "F19–Mo(s)": [2.35], "F20–Mo(s)": [2.1, 2.42]}, "own_bonds_Å": {"Al1–C2": 2.41, "Al1–C6": 1.99, "Al1–C10": 2.42, "C10–H12": 1.15, "Mo14–F15": 2.43, "Mo14–F16": 2.02, "Mo14–F17": 2.19, "Mo14–F18": 1.87, "Mo14–F19": 2.05, "Mo14–F20": 2.44}, "bader_charge_e": -2.5, "bader_charges_e": {"Al1": 1.66, "C2": -0.6, "C6": -0.74, "C10": -0.57, "Mo14": 1.73, "F15": -0.71, "F16": -0.66, "F17": -0.73, "F18": -0.59, "F19": -0.7, "F20": -0.72}, "work_function_eV": {"clean": 4.46, "with_it": 4.62}, "d_band_centre_of_the_bonded_atoms_when_clean_eV": -0.18, "largest_move_of_a_slab_atom_Å": 0.38, "wavenumbers_cm-1": "63i 52i 33 66 76 87 92 106 118 123 137 144 160 169 174 190 198 207 214 222 231 241 245 254 284 298 317 345 363 370 394 397 413 468 491 513 578 594 612 628 651 721 1145 1185 1277 1326 1341 1352 1359 1366 1402 2469 2729 2814 2862 2930 2943 2948 2970 3021"}}, "notes": ["MoF6* has no energy, as it relaxed to MoF4* + 2 F*.", "Whatever has over nine atoms other than H is in a wider cell than the rest. Each energy is taken against its own cell's clean slab."], "notes_on_the_results": {"doubts": ["Al(CH3)3F* is 0.19 eV higher in rev-vdW-DF2 in the lowest pose found with no bond past the usual limit."]}, "run_times": ["a search for a fragment's poses with the learned potential PET-MAD (112 atoms): 1,056 s on 16 vCPUs (AMD EPYC).", "a search for a step's saddles with the learned potential PET-MAD (119 atoms): 3,705 s on 16 vCPUs (AMD EPYC).", "rev-vdW-DF2 search for a saddle and its ends in our DFT code, with the learned potential PET-MAD choosing the steps (119 atoms): 6,409 s on 16 vCPUs (AMD EPYC).", "rev-vdW-DF2 relaxation of a slab in our DFT code (99 atoms): 82 s on 16 vCPUs (AMD EPYC).", "rev-vdW-DF2 single point on a slab in our DFT code, with a search for lower electronic states, 3 runs (99 to 119 atoms): 57 to 1,889 s each on 16 vCPUs (AMD EPYC, Intel Xeon).", "r²SCAN+rVV10 single point on a slab in our DFT code, with a search for lower electronic states, 2 runs (99 to 119 atoms): 197 to 506 s each on 16 vCPUs (AMD EPYC).", "optB88-vdW single point on a slab in our DFT code, with a search for lower electronic states, 2 runs (99 to 119 atoms): 73 to 90 s each on 16 vCPUs (AMD EPYC).", "RPBE single point on a slab in our DFT code, with a search for lower electronic states, 2 runs (99 to 119 atoms): 51 to 61 s each on 16 vCPUs (AMD EPYC).", "searches for saddles and their ends with a learned potential, and not DFT (119 atoms): 33 s on one shared H100.", "rev-vdW-DF2 force constants of an adsorbate by finite differences in our DFT code, 4 runs (119 atoms): 832 to 3,574 s each on 16 vCPUs (AMD EPYC, Intel Xeon)."]}